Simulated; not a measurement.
{"formula": "Sr2PtSnO6", "space_group": "P2_1/c", "property": "large polarons", "method": {"name": "r²SCAN, by Fröhlich's model and Feynman's solution of it, from the band masses, the Born charges and the vibrations at Γ", "program": "dft", "known_error": "In our tests on six simple semiconductors and halides, the electrons' coupling lay within 20% of the value that follows from measurements in five (listed by Devreese, arXiv:cond-mat/0004497) and was half of it in CuCl (whose measured phonon we took from memory), and holes, edges of d or f bands and compounds of Pb, Bi or Po weren't tested."}, "notes": ["Spin–orbit coupling is left out. Where an edge is made of the levels of Pt or Sn, other than s levels, it can change that carrier's mass severalfold, and the other values change with the mass.", "Masses are in electron masses, at the polar phonons' energy from each band edge, and α is the Fröhlich coupling. The model leaves out short-range forces, which can trap a carrier whatever its α.", "Here k is in the reciprocal vectors of the cell that is given.", "The remaining notes are on the crystal's structure and ground state.", "In our tests on compounds of Rh, Ir, Pd, Pt or Au with oxygen or a halogen, the gap in r²SCAN was typically 30 to 50% narrower than HSE06's, which may itself be too wide."], "caution": "Some of these results are doubtful; see the notes after them.", "structure": {"cell": {"a": 5.677, "b": 5.655, "c": 9.794, "beta": 125.27}, "sites": [["Sr", "4e", 0.2429, 0.0323, 0.7491], ["Pt", "2a", 0, 0, 0], ["Sn", "2d", 0.5, 0, 0.5], ["O", "4e", 0.1748, 0.2162, 0.462], ["O", "4e", 0.2453, 0.7132, 0.4616], ["O", "4e", 0.3209, 0.0115, 0.2483]], "relaxed_in": "r²SCAN", "starting_structure": "a calculated one from the Alexandria database"}, "values": {"electron_frohlich_coupling": null, "electron_polaron_binding_meV": null, "electron_polaron_mass_m_e": null, "hole_frohlich_coupling": null, "hole_polaron_binding_meV": null, "hole_polaron_mass_m_e": null, "mean_longitudinal_polar_phonon_meV": 55}, "ground_state": {"method": "r²SCAN", "program": "dft", "energy_above_hull_meV_per_atom": 31, "magnetic_order": "none"}, "notes_on_the_results": {"notes": ["ε∞ is 5.82 and ε₀ is 14.4, and 1/ε∞ − 1/ε₀, as a mean over directions, is 0.102. The longitudinal polar modes that screen most lie between 21 and 87 meV. One mean stands for them only roughly.", "Electrons, at Γ: the conductivity mass is 1.0, and α uses ⟨√m⟩² = 1.0. Summed over the polar modes, α is 1.66, and with a mean phonon of 55 meV the length √(ħ/2mω) is 8.3 Å. The polaron is bound by 94.2 meV, and its mass is 1.4. None of these numbers for the electrons counts as a value, since in r²SCAN another valley at the zone-boundary point k = (0.5, 0.5, −0.5), or a flat stretch of the band, lies within 0.05 eV of their edge, and the model leaves that out.", "Holes, at the zone-boundary point k = (0.5, 0.5, −0.5): the conductivity mass is 1.8, and α uses ⟨√m⟩² = 1.8, over 2 bands. Summed over the polar modes, α is 2.25, and with a mean phonon of 55 meV the length √(ħ/2mω) is 6.1 Å. The polaron is bound by 128 meV, and its mass is 2.8. The bands' mixing, which is left out, would make the polaron heavier. None of these numbers for the holes counts as a value, since in r²SCAN another valley at Γ, or a flat stretch of the band, lies within 0.05 eV of their edge, and the model leaves that out.", "With so narrow a calculated gap, ε∞ and a light band's mass can be far off, and the polarons' values with them."]}, "run_times": {"this_property": ["r²SCAN DFPT Γ-point phonons, permittivity and Born charges with their ground state (20 atoms, 96 k-points, further k-points of its own for the field's response): 3.0 min on 16 vCPUs (Intel Xeon).", "r²SCAN single point with band energies, 2 runs (20 atoms, 36 k-points, bands at 105 k-points): 20 to 43 s each on 16 vCPUs (Intel Xeon).", "r²SCAN single point with band energies, 4 runs (20 atoms, 36 k-points): from 13 s (bands at 5 k-points) to 21 s (bands at 15 k-points) on 4 vCPUs (Intel Xeon), summing to 68 s.", "Together these used 69 vCPU-minutes."]}}